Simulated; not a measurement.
{"formula": "Co2Ir3", "space_group": "R-3m", "property": "Mössbauer parameters", "of": {"nucleus": "193Ir"}, "method": {"name": "r²SCAN", "program": "dft", "known_error": "These runs use the DFT code's usual PAW data, as the ground state did."}, "notes": ["The hyperfine field rests on the calculated magnetic order, leaves out its orbital and dipolar parts, which can be as large, and isn't given as a value. It has hardly been tested at this nucleus, and may be several times off.", "Spin–orbit coupling is left out, which can move the gradients at and beside Ir. In our tests it moved some heavy elements' by next to nothing, and Bi's in Bi₂Se₃ by over half.", "The gradients are those of the magnetic state, whose order, uneven filling of the orbitals or slight distortion can give a site a gradient or an asymmetry that the structure's symmetry forbids.", "The remaining notes are on the crystal's structure and ground state.", "r²SCAN puts the magnetic metals Cr, Fe and Co too low in energy beside many of their compounds, so one that has been made can seem unstable, most of all where that element is among its competing phases.", "r²SCAN can give a metal moments that are too large, or that the real one lacks, and can choose the wrong order."], "caution": "Some of these results are doubtful; see the notes after them.", "values": {"sites": {"Ir1": {"isomer_shift_mm_per_s": 0.73, "quadrupole_splitting_mm_per_s": 1.3, "Vzz_1e21_V_per_m2": 8.42, "asymmetry": 0, "Vzz_axis": "along c", "contact_hyperfine_field_T": null}, "Ir2": {"isomer_shift_mm_per_s": 0.46, "quadrupole_splitting_mm_per_s": 0.5, "Vzz_1e21_V_per_m2": 3.25, "asymmetry": 0, "Vzz_axis": "along c", "contact_hyperfine_field_T": null}}, "mean_isomer_shift_mm_per_s": 0.55}, "structure": {"cell": {"a": 2.668, "c": 31.848}, "sites": [["Co", "6c", 0, 0, 0.3991], ["Ir", "3a", 0, 0, 0], ["Ir", "6c", 0, 0, 0.2027]], "relaxed_in": "r²SCAN", "starting_structure": "a calculated one from the Alexandria database"}, "ground_state": {"method": "r²SCAN", "program": "dft", "energy_above_hull_meV_per_atom": 39, "magnetic_order": "antiferromagnetic"}, "notes_on_the_results": {"notes": ["The parameters are for atoms at rest. Velocities are for the γ ray of 73 keV. The splitting has the sign of eQVzz, for the ground level's tabulated quadrupole moment Q of +751 mb (Stone, IAEA, INDC(NDS)-0833, 2021). A site's number counts its element's sites in the structure's order.", "At Ir1, a coarser mesh of k-points changes the quadrupole splitting by 0.13 mm/s.", "At Ir1 the calculation gives a contact hyperfine field of zero.", "At Ir2 the calculation gives a contact hyperfine field of size 21.3 T.", "By Löwdin's projections in the DFT code, Ir1's d orbitals hold 7.98 electrons, and dxy + dx²−y² − (dxz + dyz)/2 − dz² is −0.17, with z along the axis of Vzz; Ir2's d orbitals hold 7.93 electrons, and dxy + dx²−y² − (dxz + dyz)/2 − dz² is −0.14, with z along the axis of Vzz. These counts move charge from anions to cations, so they compare only between sites with like neighbours, and to about 0.03 electron. A positive imbalance makes Vzz more positive, but uneven p orbitals, which aren't counted, often outweigh it.", "The isomer shift is against Ir metal, from the density at the nucleus by a straight line that is fitted to the measured shifts of 7 sites. So few sites make the known error itself unsure, and five of them are complex ions, which we calculated in salts of our own choice."]}, "run_times": {"this_property": ["r²SCAN single point with electric field gradients (5 atoms, 6,534 k-points, spin-polarised): 1.9 min on 16 vCPUs (Intel Xeon).", "r²SCAN single point with electric field gradients on a coarser k-mesh as a check (5 atoms, 3,125 k-points, spin-polarised): 5.5 min on 4 vCPUs (Intel Xeon).", "r²SCAN single point (5 atoms, 1,568 k-points, spin-polarised): 1.7 min on 4 vCPUs (AMD EPYC).", "Together these used 60 vCPU-minutes."]}}